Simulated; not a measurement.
{"material": "amorphous Si₄₅Y₃₅B₂₀ oxynitride with 20% N", "nominal_atomic_percent": {"B": 7.79, "N": 12.21, "O": 48.85, "Si": 17.52, "Y": 13.63}, "how_its_cells_were_made": "The learned potential PET-MAD-S 1.6 cooled 6 melts of about 100 atoms (starting temperature 3900 to 4400 K) at 110 to 120 K/ps, with its pressure corrected to DFT's, to 45% of their starting temperature, and then to 300 K in a few ps. VASP, in r²SCAN+rVV10 without spin, then relaxed each glass's atoms and volume at 0 K. Springs kept the hot anions from pairing. So fast a quench leaves more disorder than a real glass has, and the composition may really crystallise or unmix.", "caution": "Some of these results are doubtful; see the notes after them.", "cell": "Number 5 of 6. One cell's values scatter about the glass's.", "atoms_in_the_cell": {"B": 8, "N": 12, "O": 49, "Si": 17, "Y": 14}, "structure": {"method": "A learned potential's quench, last relaxed in r²SCAN+rVV10 by our DFT code.", "cubic_cell_side_angstrom": 10.942, "positions_angstrom": {"B": [[2.89, 2.39, 7.17], [9.29, 9.16, 6.17], [8.56, 8.69, 8.76], [6.33, 9.17, 10.26], [9.71, 3.88, 8.36], [6.28, 4.5, 3.44], [9.31, 7.68, 2.01], [5.86, 5.79, 7.63]], "N": [[8.6, 9.14, 7.43], [1.17, 0.99, 0.11], [4.59, 6.22, 8.09], [3.3, 6.08, 4.75], [7.97, 2.09, 4.34], [0.73, 8.19, 10.44], [0.97, 1.68, 2.89], [6.42, 8.15, 3.51], [5.26, 4.35, 4.3], [8.95, 8.96, 2.54], [8.92, 8.15, 5.18], [3.6, 6.62, 10.72]], "O": [[2.49, 3.63, 3.95], [3.21, 0.39, 1.89], [3.61, 1.07, 10.15], [10.02, 1.16, 7.78], [2.71, 10.89, 4.41], [10.3, 10.05, 5.76], [5.58, 2.14, 9.01], [7.24, 4.7, 2.68], [0.13, 3.33, 0.98], [0.38, 6.22, 5.07], [5.69, 0.78, 5.11], [1.13, 9.92, 2.51], [9.32, 7.42, 0.68], [5.8, 6.45, 1.38], [7.54, 1.09, 7.13], [5.9, 10.65, 10.28], [2.96, 8.28, 8.64], [4.76, 9.1, 5.71], [5.5, 8.35, 9.48], [1.37, 10.19, 8.48], [4.07, 2.9, 6.71], [3.69, 5.12, 2.12], [9.35, 7.51, 9.05], [0.37, 2.56, 5.36], [6.44, 0.16, 2.7], [7.73, 9.24, 9.71], [2.28, 3.14, 8.2], [4.25, 8.51, 2.17], [10.54, 3.33, 9.38], [9.84, 6.67, 2.89], [10.9, 5.68, 10.5], [7.16, 2.13, 1.19], [8.89, 5.23, 4.99], [4.69, 10.8, 7.95], [10.01, 4.98, 7.74], [9.67, 1.18, 1.51], [1.51, 7.3, 3.15], [6.5, 8.91, 0.76], [6.19, 4.46, 7.73], [10.79, 4.19, 3.41], [2.75, 9.7, 10.79], [8.49, 3.19, 8.21], [1.79, 8.32, 5.51], [8.22, 1.2, 9.85], [5.1, 4.34, 10.84], [6.68, 6.62, 6.86], [8.78, 4.24, 0.24], [2.33, 1.18, 6.94], [7.72, 10.3, 4.72]], "Si": [[4.54, 5.6, 0.77], [1.87, 6.91, 4.7], [10.34, 7.22, 10.37], [2.68, 0.33, 0.32], [8.55, 1.52, 8.34], [0.25, 1.69, 1.3], [1.94, 0.27, 3.02], [10.16, 5.57, 4.09], [7.0, 0.76, 4.09], [0.97, 3.05, 3.97], [10.33, 4.2, 10.78], [5.8, 7.98, 1.91], [7.96, 8.79, 3.91], [4.2, 7.35, 9.28], [1.8, 9.06, 9.53], [3.64, 4.76, 3.75], [4.98, 0.67, 9.33]], "Y": [[5.24, 7.03, 5.24], [6.14, 2.8, 6.15], [4.66, 10.14, 3.63], [6.44, 10.08, 6.84], [0.99, 1.44, 8.79], [8.88, 6.51, 6.77], [9.7, 1.21, 5.59], [2.81, 9.98, 6.66], [8.67, 3.08, 2.36], [2.29, 7.9, 1.26], [4.15, 4.09, 8.79], [7.82, 0.04, 0.84], [7.01, 3.22, 10.39], [10.91, 8.76, 3.97]]}}, "density": {"method": "The volume that VASP's r²SCAN+rVV10 gave after the learned potential's quench.", "known_error": "It was 4% from the measured density (root mean square) in 45 oxide glasses and dense films.", "g_per_cm3": 3.5}, "thermal_conductivity": {"method": "Calculated by the harmonic theory of Allen and Feldman, in r²SCAN+rVV10 without spin, by our plane-wave PAW DFT code. That relaxed the cell's atoms again at its volume, to 0.003 eV/Å, and found its force constants by perturbation theory, at 500 eV and Γ. They were interpolated to 4×4×4 wavevectors, with the long-ranged forces of the Born charges. A mode's diffusivity sums its couplings to the others by the heat flux, and we gave that sum's delta function a Gaussian's standard deviation of 1.4 meV, which is four spacings of the lower half of the modes. The modes have Bose–Einstein statistics, and the structure is frozen at every temperature. Anharmonicity, the long free paths of sound waves, any electrons' heat and a film's interfaces are left out.", "known_error": "It usually reads low, and it failed its check on films. For about 55 bulk oxide glasses at room temperature, it gave a median 0.8 of the measured value, and 0.65 to 1.1 for eight in ten. About a quarter of those were measured as diffusivities, which we multiplied by our own heat capacities. For 19 oxide and nitride films the median was 0.8 too, but that range was 0.5 to 1.6, and it predicted the changes between one laboratory's films no better than assuming none. In–Zn and In–Ga–Zn oxides read 0.45 to 0.75, and no oxide of Hf or Zr could be checked. Other temperatures are nearly unchecked, and the cold values can be much lower still, as Si₃N₄'s was at 100 K.", "cautions": ["Some of these results are doubtful; see the notes after them."], "at_300_k_w_per_m_k": 0.72, "along_x_y_and_z_at_300_k_w_per_m_k": [0.72, 0.737, 0.703], "by_temperature_w_per_m_k": {"100 K": 0.384, "150 K": 0.516, "200 K": 0.607, "250 K": 0.672, "300 K": 0.72, "400 K": 0.785, "500 K": 0.824, "600 K": 0.85}, "notes_on_the_results": {"cautions": ["In this cell, some interpolated modes away from Γ are imaginary, and are left out."]}}, "dielectric_response": {"method": "Perturbation theory in r²SCAN+rVV10 by our DFT code, on a shifted 2×2×2 mesh, with the ions' part from the harmonic modes at Γ. One soft mode can dominate that part in a cell.", "known_error": "These weren't themselves checked against measurements. In 356 oxide cells both constants were a median 2% above those of a method in VASP, whose static constant erred by about 25% against measured oxides. That one was 1.6 to 1.8 times too high for five of nine films with much La or Zr, and only 0.4 to 0.6 of the four highest measured constants, those of Nb₂O₅, SrTa₂O₆, LaLuO₃ and a bismuth borate.", "electronic_dielectric_constant": 3.12, "static_dielectric_constant": 9.52, "mean_born_charges_e": {"B": 2.13, "N": -2.26, "O": -1.94, "Si": 3.21, "Y": 3.62}}, "notes_on_the_results": {"caution": ["In this cell, as last relaxed in r²SCAN+rVV10 by our DFT code, boron has only two neighbours within 2 Å at 1 of 8 sites. The learned potential's fast quench often leaves such atoms, which a real glass needn't have. In r²SCAN+rVV10, cells with them typically have a harmonic mode at 1,800 to 2,100 cm⁻¹, which cells without them lack."]}, "run_times": ["r²SCAN+rVV10 relaxation, perturbation theory with a field and Allen–Feldman sums in our DFT code (100 atoms): 429 s on 16 vCPUs (AMD EPYC)."]}